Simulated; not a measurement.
{"formula": "Y2NiAl4Ge2", "space_group": "I4/mmm", "property": "optical response and colour of a metal", "method": {"name": "r²SCAN", "program": "dft", "known_error": "In our tests on 21 metals, its reflectance near 633 nm missed the measured one by 4 percentage points in the median, but by 19 to 28 in copper, TiN and AuAl₂, and in an earlier test by 38 in VN."}, "notes": ["The spectrum is that of independent particles, without local fields or spin–orbit coupling. The free electrons' damping isn't calculated, but taken as 0.1 eV. The transitions between bands are smeared by 0.1 eV, and their lifetimes, which would smooth peaks and dips, are left out.", "A reflectance is a flat surface's at normal incidence, and the colour is that of its mirror reflection in daylight. They and ε are means over polarisations. The film is free-standing and has that mean ε, and the sunlight is AM1.5G. The sphere is far smaller than the wavelength, and a value for a range is a mean over photon energy. The dip is the lowest clear local minimum from 390 to 750 nm, and its place is only rough.", "The lowest plasmon is taken as the first energy at which ε₁ rises through zero with an ε₂ under 2, or under 5 if that zero is sharp. The strongest peak of energy loss can lie far higher. Over 8 eV ε₁ often grazes zero, so the plasmon can be many eV wide, and another zero could have counted. Its energy hasn't been tested against measurement."], "values": {"unscreened_plasma_energy_of_free_electrons_eV": 3.82, "least_unscreened_plasma_energy_over_polarisations_eV": 1.88, "polarisation_of_plasmon_and_onset": "across c", "lowest_plasmon_eV": 15.77, "interband_onset_eV": null, "reflectance_percent": {"450 nm": 50, "550 nm": 46, "633 nm": 48, "650 nm": 48}, "permittivity_at_633_nm": {"ε1": 5.2, "ε2": 18}, "dip_in_reflectance": {"wavelength_nm": 560, "reflectance_percent": 46}, "interband_ε2": {"0.5 eV": 9.0, "0.75 eV": 12, "1 eV": 21, "1.25 eV": 21, "1.5 eV": 23, "2 eV": 17, "3 eV": 17, "5 eV": 11}, "colour_CIELAB": {"L*": 74, "a*": 1, "b*": -3, "C*": 3}, "sunlight_absorbed_by_an_opaque_piece_percent": 48, "daylight_through_a_10_nm_film_percent": 25, "width_of_hyperbolic_range_eV": 0.26, "absorption_of_a_small_sphere_in_water_um2_per_um3": {"400 to 700 nm": 11, "700 to 1350 nm": 5.3}, "mean_interband_ε2_from_800_to_2500_nm": 18}, "structure": {"cell": {"a": 4.128, "c": 19.343}, "sites": [["Y", "4e", 0, 0, 0.1864], ["Ni", "2a", 0, 0, 0], ["Al", "8g", 0, 0.5, 0.0669], ["Ge", "4e", 0, 0, 0.3387]], "relaxed_in": "r²SCAN", "starting_structure": "a guess, made by putting other elements into another crystal's structure, and relaxing or resizing it with learned potentials"}, "ground_state": {"method": "r²SCAN", "program": "dft", "energy_above_hull_meV_per_atom": 0, "magnetic_order": "none"}, "notes_on_the_results": {"notes": ["The free electrons' plasma energy is 3.82 eV (4.5 across c and 1.9 along c). The plasmon is given for light polarised across c, where the crystal conducts best. That polarisation's ε₁ first rises through zero at 0.99 eV, but with an ε₂ of 18 that is too damped to count as a plasmon. The lowest zero that is sharp, or has little loss, is the plasmon at 15.77 eV.", "Up to 8 eV, the mean ε₂ of the transitions between bands has local peaks of 23 at 1.6 eV, 20 at 2.7 eV and 20 at 4.0 eV. For light polarised across c, the ε₂ of the transitions between bands is already over 1 at 0.3 eV, the lowest energy that is looked at, so no onset is given. A clear window, in which it stays under 1 just above the plasmon, is looked for only where the plasmon lies under 5 eV.", "At 633 nm, by axis, ε is 7.6 + 14i across c and 0.41 + 26i along c. Depending on the polarisation, it reflects 43% across c and 58% along c, a contrast of 15 points.", "The absorption of a small sphere of it in water has no strong, clear peak between 0.5 and 5 eV, but rises to 46 μm² per μm³ by 5 eV. The sphere's plasmon needs ε₁ near −3.5 and a small ε₂.", "From 0.43 eV to 0.69 eV the crystal is hyperbolic: ε₁ is negative for one polarisation and positive for another, and in both larger in size than ε₂. The loss matters least at 0.50 eV, where ε is −61 + 26i across c and 19 + 8.2i along c. Its lower end is set by the positive ε₁, and just beyond it ε is 10 + 12i along c. Its upper end is set by the negative ε₁, and just beyond it ε is −17 + 18i across c."]}, "run_times": {"this_property": ["r²SCAN single point with independent-particle optics (9 atoms, 512 k-points, 105 bands, k·p interpolation between the k-points): 62 s on 4 vCPUs (AMD EPYC)."]}}